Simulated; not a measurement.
{"material": "amorphous SiO₂/largely crystalline HfO₂ with an oxide layer of 75% Al and 25% Gd", "family": "dipole layers between amorphous silica and largely crystalline hafnia", "design": {"dopant": "Al", "codopant": "Gd", "share": 25}, "added_cations_1e14_per_cm2": {"Al": 5.44, "Gd": 1.81}, "method": "Learned potentials made this structure. NEP89 quenched the two films, and PET-MAD relaxed them, and then, with every mass set to 25 u, melted the middle of the stack at 5000 K, held it at 3200 K for 4.5 ps, cooled it to 1400 K in 9 ps and then to 100 K, and relaxed it. r²SCAN in VASP at 420 eV (PAW, Γ point, dipole correction) then relaxed it for up to 12 steps, towards 0.12 eV/Å. Atoms tagged 0 stayed where the potentials put them, and those tagged 2 moved as one body. A threshold shift is the vacuum step of a blank, which is the same stack with a layer of HfO₂, less this stack's. The learned potential is poor for open 4f shells, so it melted Y in place of Gd, and only the DFT relaxation tells the two apart. There Gd is trivalent, with its 4f electrons held in the core, so their levels are left out of the gap. Our DFT code has no PAW file of Eu, Gd or Yb with 4f in the core, so VASP calculated these cells. The undoped ones are our DFT code's.", "check_against_measurements": "This method missed its check: for six elements, differences between mean shifts were 0.32 V off, where 0.25 was allowed and predicting no change gives 0.44. That supports a large change's direction, and not its size. The other quantities are unchecked. Measured with Al alone, in other stacks: +40 mV for each 10¹⁴/cm² (Suarez-Segovia et al., IEEE Electron Device Letters), and +0.12 V for 0.56 nm of its oxide (Zheng et al., IEEE Transactions on Electron Devices, 2022). Measured with Gd alone, in other stacks: about −0.35 V from a cap of unknown dose, though +0.11 V without the gate's silicon overlayer (Caraveo-Frescas et al., Applied Physics Letters, 2012).", "limits": "There is no silicon channel, gate metal or fixed charge, and the layer was put at the interface by hand. The potentials have no explicit long-range electrostatics. PET-MAD's energies favour large dipoles more than r²SCAN's do, so it probably exaggerates differences between layers. The slab's free faces can set its gap. The melt's height is fixed by an assumed volume for each oxide, which the added thickness mostly repeats.", "note": "This is one small glass. Its step scatters from glass to glass by 0.6 to 1.2 V, depending on the layer, so only the mean of many is a prediction. A state's shares are of its weight inside VASP's PAW spheres, and another division would give other shares.", "zero_of_the_shifts": "The blank only adds HfO₂ to HfO₂, which should shift nothing, yet its vacuum step lies 0.26 ± 0.05 V from that of the stack with no layer, for an unknown cause. So the zero of these shifts is unsure by about that much, and those from the blank were mostly more negative than the measured ones. This layer's mean shift is negative from the blank and positive from the stack with no layer, so the calculation doesn't show which way it moves a threshold.", "threshold_shift_of_all_cells_V": {"mean": -0.094, "standard_error": 0.076, "cells": 127, "mean_from_the_stack_with_no_layer": 0.171}, "r2SCAN": {"vacuum_step_hafnia_less_silica_eV": -1.891, "slab_gap_eV": 3.887, "highest_filled_state_shares": {"Si": 0.0, "O": 0.96, "Hf": 0.03, "Al": 0.0, "Gd": 0.0}, "lowest_empty_state_shares": {"Si": 0.0, "O": 0.15, "Hf": 0.77, "Al": 0.0, "Gd": 0.08}, "threshold_shift_V": 0.643, "largest_force_left_eV_per_angstrom": 0.092, "dopants": {"Al": {"effective_coordination_number": 3.94, "oxygen_bond_angstrom": 1.779, "share_of_its_oxygens_on_Si": 0.37, "share_of_its_oxygens_on_Hf": 0.53}, "Gd": {"effective_coordination_number": 4.69, "oxygen_bond_angstrom": 2.248, "share_of_its_oxygens_on_Si": 0.7, "share_of_its_oxygens_on_Hf": 0.3}}, "Si_O_Si_bridges": 42, "oxygens_on_one_Si": 12, "O_O_bonds": 0}, "structure_from_the_learned_potentials": {"cell_angstrom": [10.5, 10.5, 28.0], "elements": "Si O O O O O O Si O Si O O Si O Si Si O O O O O O O Si O Si Si Si O Si O O Si O Si O O O Si Si O O O O O O Si Si O O O O O O Si Si O O O O O Si Si O O O O Si O Si O Si Hf O O Hf O O Hf Hf Hf O O Hf O O Hf O O O O O O Hf Hf O O Hf O O O O O O O O Hf O O Hf O O Hf Hf O O Hf O O O O O O Hf O Hf O O O Hf O O O Hf Hf Hf Hf O O O O O Hf Hf O O O O O Al Gd Al Al O O O Al O O O O Al Gd Al", "tags": "11101010101011101001100101010110001111101001011000011100110100110100000121111222111222112121221211121112111222122122121122212111121221212121222211111111111111111111", "positions_angstrom": [[10.276, 4.81, 15.452], [2.703, 10.43, 11.183], [0.016, 1.52, 14.133], [4.388, 4.452, 6.021], [3.145, 7.855, 12.536], [7.135, 4.186, 5.954], [2.987, 2.473, 12.278], [8.097, 5.47, 6.329], [1.164, 4.019, 15.7], [2.338, 1.19, 5.765], [6.504, 1.547, 9.699], [5.652, 2.505, 7.398], [5.726, 7.319, 9.623], [7.02, 6.346, 9.879], [9.49, 4.984, 12.646], [0.326, 8.301, 8.39], [8.452, 8.172, 11.847], [5.387, 7.601, 7.998], [7.51, 8.94, 6.932], [7.557, 0.026, 11.471], [5.356, 6.464, 13.037], [2.685, 3.723, 7.733], [7.8, 0.941, 7.522], [3.798, 3.873, 12.876], [9.202, 10.196, 5.376], [6.536, 1.244, 11.274], [0.176, 9.542, 5.708], [4.072, 6.617, 12.065], [9.549, 5.746, 5.628], [3.493, 1.346, 11.123], [9.841, 6.07, 11.493], [5.148, 8.707, 5.736], [6.307, 1.23, 8.17], [0.181, 9.492, 7.322], [1.285, 9.694, 10.855], [6.51, 3.024, 14.53], [9.692, 7.932, 9.512], [4.44, 6.772, 10.461], [7.411, 4.984, 9.078], [5.132, 10.328, 5.993], [10.137, 5.569, 14.054], [1.743, 5.409, 5.793], [5.978, 4.854, 8.235], [3.189, 5.214, 12.229], [0.517, 6.892, 7.6], [3.434, 1.927, 9.606], [6.788, 3.582, 13.04], [0.481, 6.482, 6.026], [0.49, 7.967, 5.24], [2.345, 2.781, 5.308], [3.814, 0.568, 5.448], [6.197, 8.674, 10.403], [1.43, 9.092, 9.353], [10.171, 3.6, 12.244], [2.765, 4.144, 6.163], [6.256, 7.944, 6.668], [8.082, 3.818, 9.921], [6.3, 8.972, 13.138], [8.501, 5.274, 7.904], [4.993, 1.023, 11.671], [6.557, 0.323, 5.33], [7.849, 10.387, 6.261], [7.074, 8.996, 11.751], [0.625, 8.414, 11.677], [1.267, 0.123, 5.136], [0.902, 2.491, 9.324], [5.297, 0.058, 7.618], [2.272, 2.344, 8.478], [1.971, 1.234, 7.349], [5.749, 4.013, 6.844], [7.004, 6.656, 6.049], [9.769, 7.632, 11.124], [9.919, 2.216, 22.429], [4.557, 0.492, 19.107], [7.187, 2.35, 17.302], [0.521, 5.842, 18.727], [9.571, 9.081, 16.972], [3.521, 3.965, 22.856], [2.079, 7.463, 21.334], [4.67, 5.713, 22.422], [2.92, 4.174, 17.134], [7.89, 0.861, 15.519], [4.154, 9.227, 17.286], [9.917, 5.715, 22.438], [5.919, 5.714, 20.837], [5.961, 0.463, 22.803], [0.584, 2.141, 18.656], [1.851, 3.9, 18.975], [8.77, 7.466, 22.864], [4.503, 3.775, 18.513], [8.773, 0.472, 22.864], [1.892, 0.58, 19.213], [8.77, 3.964, 22.859], [4.668, 9.21, 22.428], [0.387, 9.095, 18.778], [0.669, 9.208, 20.852], [4.407, 5.594, 16.797], [8.352, 4.024, 17.562], [9.832, 0.366, 19.019], [0.712, 3.967, 22.802], [7.18, 5.594, 17.362], [7.88, 4.769, 12.948], [9.863, 3.938, 18.817], [3.197, 9.212, 21.04], [9.782, 5.69, 16.779], [1.496, 9.712, 17.124], [3.426, 7.378, 16.76], [8.448, 2.216, 21.04], [0.713, 0.465, 22.802], [7.334, 7.465, 21.331], [4.893, 1.479, 16.667], [3.521, 7.463, 22.855], [9.92, 9.214, 22.439], [5.626, 5.623, 18.655], [8.447, 9.217, 21.053], [3.193, 5.714, 21.039], [8.374, 0.318, 17.578], [0.676, 2.214, 20.847], [7.026, 3.916, 19.239], [7.116, 0.535, 19.194], [0.667, 5.718, 20.851], [3.2, 2.212, 21.046], [5.962, 3.97, 22.803], [5.729, 2.161, 18.772], [3.522, 0.461, 22.859], [5.594, 9.073, 18.782], [9.855, 1.789, 17.011], [1.969, 5.926, 17.32], [3.538, 3.653, 14.466], [7.335, 0.466, 21.336], [1.717, 7.549, 19.233], [8.446, 5.716, 21.049], [5.961, 7.46, 22.798], [8.056, 7.51, 17.144], [7.332, 3.966, 21.331], [3.211, 0.424, 17.619], [4.668, 2.213, 22.435], [10.097, 9.328, 14.36], [5.922, 2.22, 20.852], [9.045, 3.671, 15.525], [0.711, 7.466, 22.812], [5.922, 9.209, 20.845], [2.083, 3.963, 21.33], [2.084, 0.462, 21.332], [0.249, 0.341, 11.531], [2.209, 2.111, 16.986], [2.112, 10.284, 14.014], [5.33, 3.806, 12.375], [7.159, 7.395, 15.444], [0.512, 9.001, 15.752], [2.073, 2.087, 14.567], [5.917, 7.649, 14.21], [6.376, 1.827, 15.734], [4.324, 8.04, 15.015], [9.714, 7.366, 18.757], [6.981, 7.438, 19.107], [9.306, 1.912, 15.293], [7.375, 2.353, 12.114], [1.842, 7.861, 15.386], [4.493, 7.3, 18.694], [7.013, 9.281, 17.363], [0.337, 10.44, 13.316], [9.675, 2.474, 10.55], [2.869, 8.592, 14.061]]}, "structure_after_r2SCAN": {"cell_angstrom": [10.5, 10.5, 28.0], "elements": "Si O O O O O O Si O Si O O Si O Si Si O O O O O O O Si O Si Si Si O Si O O Si O Si O O O Si Si O O O O O O Si Si O O O O O O Si Si O O O O O Si Si O O O O Si O Si O Si Hf O O Hf O O Hf Hf Hf O O Hf O O Hf O O O O O O Hf Hf O O Hf O O O O O O O O Hf O O Hf O O Hf Hf O O Hf O O O O O O Hf O Hf O O O Hf O O O Hf Hf Hf Hf O O O O O Hf Hf O O O O O Al Gd Al Al O O O Al O O O O Al Gd Al", "tags": "11101010101011101001100101010110001111101001011000011100110100110100000121111222111222112121221211121112111222122122121122212111121221212121222211111111111111111111", "positions_angstrom": [[9.9, 4.67, 15.094], [2.637, 10.397, 11.099], [-0.414, 1.336, 13.639], [4.388, 4.452, 6.021], [2.862, 7.768, 12.203], [7.135, 4.186, 5.954], [2.818, 2.396, 12.147], [8.097, 5.47, 6.329], [0.765, 3.841, 15.281], [2.338, 1.19, 5.765], [6.515, 1.511, 9.707], [5.652, 2.505, 7.398], [5.648, 7.278, 9.587], [6.983, 6.365, 9.87], [9.237, 5.008, 12.398], [0.326, 8.301, 8.39], [8.247, 8.115, 11.782], [5.387, 7.601, 7.998], [7.51, 8.94, 6.932], [7.448, -0.022, 11.525], [5.075, 6.374, 12.809], [2.685, 3.723, 7.733], [7.8, 0.941, 7.522], [3.547, 3.834, 12.747], [9.202, 10.196, 5.376], [6.458, 1.208, 11.278], [0.176, 9.542, 5.708], [3.814, 6.519, 11.815], [9.549, 5.746, 5.628], [3.438, 1.292, 11.039], [9.678, 6.082, 11.26], [5.148, 8.707, 5.736], [6.307, 1.23, 8.17], [0.181, 9.492, 7.322], [1.246, 9.646, 10.759], [6.159, 3.157, 14.411], [9.602, 8.075, 9.451], [4.311, 6.639, 10.259], [7.395, 5.003, 9.074], [5.132, 10.328, 5.993], [9.803, 5.625, 13.82], [1.743, 5.409, 5.793], [5.978, 4.854, 8.235], [2.916, 5.129, 12.032], [0.517, 6.892, 7.6], [3.46, 1.894, 9.544], [6.533, 3.643, 12.909], [0.481, 6.482, 6.026], [0.49, 7.967, 5.24], [2.345, 2.781, 5.308], [3.814, 0.568, 5.448], [6.013, 8.652, 10.389], [1.501, 8.904, 9.353], [10.004, 3.631, 12.128], [2.765, 4.144, 6.163], [6.256, 7.944, 6.668], [8.018, 3.82, 9.923], [6.019, 8.93, 13.065], [8.501, 5.274, 7.904], [4.908, 0.976, 11.643], [6.557, 0.323, 5.33], [7.849, 10.387, 6.261], [6.878, 8.961, 11.738], [0.387, 8.507, 11.689], [1.267, 0.123, 5.136], [0.923, 2.515, 9.332], [5.297, 0.058, 7.618], [2.272, 2.344, 8.478], [1.971, 1.234, 7.349], [5.749, 4.013, 6.844], [7.004, 6.656, 6.049], [9.573, 7.666, 11.031], [9.49, 2.049, 21.946], [4.141, 0.361, 18.681], [6.856, 2.146, 16.919], [0.156, 5.634, 18.259], [9.189, 8.896, 16.593], [3.092, 3.798, 22.373], [1.649, 7.296, 20.851], [4.24, 5.546, 21.939], [2.598, 4.026, 16.55], [7.464, 0.748, 15.046], [3.745, 9.089, 16.902], [9.488, 5.548, 21.955], [5.49, 5.547, 20.354], [5.532, 0.296, 22.32], [0.194, 1.987, 18.167], [1.429, 3.736, 18.508], [8.34, 7.299, 22.382], [4.115, 3.61, 17.993], [8.343, 0.305, 22.381], [1.477, 0.424, 18.756], [8.341, 3.797, 22.376], [4.238, 9.044, 21.945], [-0.019, 8.934, 18.33], [0.239, 9.042, 20.37], [4.039, 5.506, 16.378], [7.936, 3.863, 17.131], [9.414, 0.21, 18.553], [0.283, 3.8, 22.319], [6.803, 5.443, 16.988], [7.618, 4.817, 12.688], [9.44, 3.712, 18.362], [2.767, 9.045, 20.557], [9.404, 5.486, 16.449], [1.102, 9.57, 16.704], [2.992, 7.237, 16.448], [8.019, 2.05, 20.557], [0.283, 0.298, 22.32], [6.905, 7.298, 20.848], [4.538, 1.316, 16.259], [3.091, 7.296, 22.372], [9.49, 9.048, 21.957], [5.207, 5.453, 18.196], [8.018, 9.05, 20.57], [2.764, 5.547, 20.556], [7.985, 0.156, 17.113], [0.246, 2.047, 20.364], [6.597, 3.744, 18.782], [6.687, 0.342, 18.726], [0.238, 5.551, 20.368], [2.77, 2.045, 20.563], [5.532, 3.803, 22.32], [5.324, 1.997, 18.312], [3.092, 0.294, 22.376], [5.217, 8.964, 18.322], [9.519, 1.558, 16.501], [1.593, 5.72, 16.847], [3.19, 3.612, 14.335], [6.906, 0.3, 20.853], [1.35, 7.388, 18.721], [8.017, 5.55, 20.567], [5.531, 7.293, 22.316], [7.691, 7.349, 16.812], [6.903, 3.8, 20.848], [2.814, 0.278, 17.195], [4.238, 2.047, 21.952], [9.618, 9.226, 14.057], [5.492, 2.053, 20.369], [8.692, 3.516, 15.1], [0.282, 7.299, 22.329], [5.492, 9.043, 20.363], [1.654, 3.796, 20.847], [1.655, 0.296, 20.849], [0.133, 0.309, 11.201], [1.85, 1.957, 16.534], [1.7, 10.097, 13.718], [5.072, 3.759, 12.21], [6.841, 7.178, 15.117], [0.117, 8.847, 15.365], [1.617, 1.929, 14.162], [5.56, 7.545, 14.005], [6.004, 1.727, 15.352], [3.924, 7.882, 14.718], [9.352, 7.179, 18.359], [6.592, 7.313, 18.679], [8.904, 1.746, 14.818], [7.203, 2.339, 12.153], [1.427, 7.691, 15.011], [4.133, 7.161, 18.281], [6.638, 9.124, 16.912], [-0.057, 10.192, 12.94], [9.623, 2.4, 10.437], [2.492, 8.43, 13.752]]}, "run_times": ["melt and quench of 2 cells with the learned potential PET-MAD, 64 runs (164 atoms): 2,095 to 5,584 s each on 4 vCPUs (AMD EPYC, Intel Xeon).", "r²SCAN relaxation in VASP, 128 runs (164 atoms): 663 to 18,390 s each on 16 vCPUs (AMD EPYC, Intel Xeon).", "HSE06 single point in VASP, 4 runs (164 atoms): 1,049 to 1,639 s each on 16 vCPUs (AMD EPYC, Intel Xeon)."]}